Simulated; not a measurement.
{"formula": "CaAu3Si2", "space_group": "C2/m", "property": "Bader charges", "method": {"name": "r²SCAN, with Bader's analysis of the density", "program": "our DFT code", "known_error": "In our tests on over 100 crystals, our DFT code's and VASP's mean charges of an element differed by 0.01 e in the median, and by about 0.3 e at most, in perchlorates, where our DFT code's match a calculation with all the electrons."}, "notes": ["Sites are numbered by element in the order of the structure's list, and are given only where an element's atoms differ by 0.05 e or more.", "A Bader charge is not an oxidation state: in a salt it's usually smaller, and in an alloy it also counts how the atoms share the space.", "Our own script averages the atoms' charges, and gives any maximum of the density on a bond between two like atoms of a non-metal or metalloid to those atoms.", "Electrons between the atoms, as in an electride, count as an atom's unless the density has a maximum there.", "The values leave out spin–orbit coupling."], "values": {"mean_charges_e": {"Ca": 1.46, "Au": -0.84, "Si": 0.53}, "charges_of_unlike_sites_e": {"Au1": -0.72, "Au2": -0.8, "Au3": -1.0, "Si1": 0.68, "Si2": 0.38}, "mean_basin_volumes_Å3": {"Ca": 13.6, "Au": 23.9, "Si": 15.3}}, "structure": {"cell": {"a": 15.899, "b": 4.227, "c": 7.575, "beta": 114.35}, "sites": [["Ca", "4i", 0.1546, 0, 0.0743], ["Au", "4i", 0.038, 0, 0.3496], ["Au", "4i", 0.3194, 0, 0.6114], ["Au", "4i", 0.3784, 0, 0.2584], ["Si", "4i", 0.1808, 0, 0.665], ["Si", "4i", 0.4883, 0, 0.8385]], "relaxed_in": "r²SCAN", "starting_structure": "a calculated one from the Alexandria database"}, "ground_state": {"method": "r²SCAN", "program": "our DFT code", "energy_above_hull_meV_per_atom": 52, "magnetic_order": "none"}, "run_times": {"this_property": ["Our DFT code, r²SCAN single point with Bader charges (12 atoms, 432 k-points): 21 s on 16 vCPUs (AMD EPYC)."]}}